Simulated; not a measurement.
{"formula": "PtZn2Al6", "space_group": "Immm", "property": "optical response and colour of a metal", "method": {"name": "r²SCAN", "program": "dft", "known_error": "In our tests on 21 metals, its reflectance near 633 nm missed the measured one by 4 percentage points in the median, but by 19 to 28 in copper, TiN and AuAl₂, and in an earlier test by 38 in VN."}, "notes": ["The spectrum is that of independent particles, without local fields or spin–orbit coupling. The free electrons' damping isn't calculated, but taken as 0.1 eV. The transitions between bands are smeared by 0.1 eV, and their lifetimes, which would smooth peaks and dips, are left out.", "A reflectance is a flat surface's at normal incidence, and the colour is that of its mirror reflection in daylight. They and ε are means over polarisations. The film is free-standing and has that mean ε, and the sunlight is AM1.5G. The sphere is far smaller than the wavelength, and a value for a range is a mean over photon energy. The dip is the lowest clear local minimum from 390 to 750 nm, and its place is only rough.", "The lowest plasmon is taken as the first energy at which ε₁ rises through zero with an ε₂ under 2, or under 5 if that zero is sharp. The strongest peak of energy loss can lie far higher. Over 8 eV ε₁ often grazes zero, so the plasmon can be many eV wide, and another zero could have counted. Its energy hasn't been tested against measurement."], "values": {"unscreened_plasma_energy_of_free_electrons_eV": 6.11, "least_unscreened_plasma_energy_over_polarisations_eV": 5.49, "polarisation_of_plasmon_and_onset": "along a", "lowest_plasmon_eV": 15.86, "interband_onset_eV": null, "reflectance_percent": {"450 nm": 64, "550 nm": 48, "633 nm": 38, "650 nm": 36}, "permittivity_at_633_nm": {"ε1": 9.3, "ε2": 11}, "dip_in_reflectance": {"wavelength_nm": 680, "reflectance_percent": 35}, "interband_ε2": {"0.5 eV": 69, "0.75 eV": 29, "1 eV": 12, "1.25 eV": 9.1, "1.5 eV": 8.6, "2 eV": 12, "3 eV": 28, "5 eV": 5.2}, "colour_CIELAB": {"L*": 75, "a*": -2, "b*": -15, "C*": 15}, "sunlight_absorbed_by_an_opaque_piece_percent": 38, "daylight_through_a_10_nm_film_percent": 23, "width_of_hyperbolic_range_eV": 0.0, "absorption_of_a_small_sphere_in_water_um2_per_um3": {"400 to 700 nm": 8.2, "700 to 1350 nm": 9.2}, "mean_interband_ε2_from_800_to_2500_nm": 21}, "structure": {"cell": {"a": 4.166, "b": 5.91, "c": 12.523}, "sites": [["Pt", "2a", 0, 0, 0], ["Zn", "4i", 0, 0, 0.3324], ["Al", "4h", 0, 0.2524, 0.5], ["Al", "8l", 0, 0.2485, 0.1646]], "relaxed_in": "r²SCAN", "starting_structure": "a guess, made by putting other elements into another crystal's structure, and relaxing or resizing it with learned potentials"}, "ground_state": {"method": "r²SCAN", "program": "dft", "energy_above_hull_meV_per_atom": 0, "magnetic_order": "none"}, "notes_on_the_results": {"notes": ["The free electrons' plasma energy is 6.11 eV (6.4 along a, 5.5 along b and 6.4 along c). The plasmon is given for light polarised along a, where the crystal conducts best. That polarisation's ε₁ first rises through zero at 1.66 eV, but with an ε₂ of 14 that is too damped to count as a plasmon. The lowest zero that is sharp, or has little loss, is the plasmon at 15.86 eV.", "Up to 8 eV, the mean ε₂ of the transitions between bands has a local peak of 37 at 2.7 eV. For light polarised along a, the ε₂ of the transitions between bands is already over 1 at 0.3 eV, the lowest energy that is looked at, so no onset is given. A clear window, in which it stays under 1 just above the plasmon, is looked for only where the plasmon lies under 5 eV.", "At 633 nm, by axis, ε is 9.8 + 16i along a, 11 + 9.0i along b and 7.4 + 8.6i along c. Depending on the polarisation, it reflects 45% along a, 36% along b and 34% along c, a contrast of 11 points.", "Between 0.5 and 5 eV, a small sphere of it in water absorbs with its most prominent peak at 1.59 eV, where its cross-section for each volume is 19 μm² per μm³ and ε is −3.0 + 7.3i for the polarisation that absorbs most. By 5 eV that cross-section has risen further, to 71. The sphere's plasmon needs ε₁ near −3.5 and a small ε₂.", "From 2.63 eV to 2.79 eV, ε₁ is negative for one polarisation and positive for another. But to count as hyperbolic it has to be larger in size than ε₂ in both, and no such range is 0.05 eV wide. Within that stretch it comes nearest at 2.73 eV, where ε is −5.5 + 33i along a, 2.3 + 37i along b and 7.0 + 42i along c."]}, "run_times": {"this_property": ["r²SCAN single point with independent-particle optics (9 atoms, 432 k-points, 82 bands, k·p interpolation between the k-points): 88 s on 4 vCPUs (AMD EPYC)."]}}